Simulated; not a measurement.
{"formula": "SrLa2SnO6", "space_group": "R-3", "property": "band gap", "method": {"name": "HSE06, without phonons or spin–orbit coupling, but for the values that name the coupling", "program": "dft", "known_error": "In our tests on crystals other than halides to which it gave 4 to 6 eV, HSE06 missed 14 measured band gaps by 0.4 eV on average, nearly always too narrow, and 28 edges of absorption by as much, either way."}, "notes": ["The change that spin–orbit coupling makes to the gap is from HSE06 made self-consistent with it.", "Coordinates of k are in the reciprocal axes of the conventional cell."], "structure": {"cell": {"a": 6.122, "c": 14.45}, "sites": [["Sr", "3a", 0, 0, 0], ["La", "6c", 0, 0, 0.2721], ["Sn", "3b", 0, 0, 0.5], ["O", "18f", 0.022, 0.2819, 0.5863]], "relaxed_in": "r²SCAN", "starting_structure": "a calculated one from the Alexandria database"}, "values": {"band_gap_eV": 5.35, "gap_type": "indirect", "valence_top_at": "zone-boundary point k = (0.5, 0, 0.5)", "conduction_bottom_at": "Γ", "least_direct_gap_eV": 5.83, "least_direct_gap_at": "Γ", "band_gap_with_spin_orbit_eV": 5.34, "least_direct_gap_with_spin_orbit_eV": 5.82}, "ground_state": {"method": "r²SCAN", "program": "dft", "energy_above_hull_meV_per_atom": 71, "band_gap_eV": 4.41, "band_gap_with_spin_orbit_eV": 4.41, "magnetic_order": "none"}, "run_times": {"this_property": ["HSE06 single point with band energies, 2 runs (10 atoms): 12 s (3×3×3 k-mesh, bands at 1 k-point) and 20 s (50 k-points, bands at 3 k-points) on 16 vCPUs (AMD EPYC).", "HSE06+SOC single point with band energies (10 atoms, 3×3×3 k-mesh, bands at 1 k-point): 37 s on 16 vCPUs (AMD EPYC).", "Together these used 18 vCPU-minutes."]}}